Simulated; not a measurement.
{"formula": "TlGd(PO4)2", "space_group": "I-4m2", "property": "magnetic ground state among collinear orders", "method": {"name": "r²SCAN", "program": "dft", "known_error": "On compounds whose moments are Gd's in our tests, it told rightly whether a magnet has a net moment or is an antiferromagnet in 74 of 88, and gave a net moment to 14 of the 68 antiferromagnets. Its competing phases and elements may have used any of our builds. Put on one zero, their energies agreed within 0.13 meV per atom in nine of ten, but about one magnetic run in fifty ended in another state."}, "notes": ["The moments are spins alone, and a site's is that within a sphere whose radius is about 0.4 of its atom's shortest bond.", "The values with spin–orbit coupling rest on a further run, with no atom moved and the spins started along c. All the others leave it out.", "The gap in r²SCAN is typically 20 to 30% too narrow, by our tests."], "caution": "Some of these results are doubtful; see the notes after them.", "values": {"magnetic_order": "ferromagnetic", "kind_of_order_is_decided_in_this_method": false, "net_moment_μB_per_formula_unit": 7.0, "magnetisation_T": 0.56, "site_moments_μB": {"Gd": 6.88}, "with_spin_orbit": {"sizes_of_spin_moments_μB": {"Gd": 6.85}, "net_spin_moment_μB_per_formula_unit": 6.97}, "without_it_on_the_same_k_points": {"sizes_of_spin_moments_μB": {"Gd": 6.88}, "net_spin_moment_μB_per_formula_unit": 7.0}, "list_of_orders": [{"order": "spins opposed in half of the Gd–Gd pairs at 5.78 Å, all at 6.04 Å and all at 6.97 Å", "energy_meV_per_magnetic_atom": -0.1}, {"order": "spins opposed in half of the Gd–Gd pairs at 5.78 Å, none at 6.04 Å and all at 6.97 Å", "energy_meV_per_magnetic_atom": -0.1}, {"order": "spins opposed in half of the Gd–Gd pairs at 5.78 Å, all at 6.04 Å and half at 6.97 Å", "energy_meV_per_magnetic_atom": -0.1}, {"order": "spins opposed in all of the Gd–Gd pairs at 5.78 Å, none at 6.04 Å and none at 6.97 Å", "energy_meV_per_magnetic_atom": -0.1}, {"order": "parallel spins", "energy_meV_per_magnetic_atom": 0}]}, "structure": {"cell": {"a": 6.972, "c": 6.039}, "sites": [["Tl", "2a", 0, 0, 0], ["Gd", "2c", 0, 0.5, 0.25], ["P", "2b", 0, 0, 0.5], ["P", "2d", 0, 0.5, 0.75], ["O", "8i", 0.1727, 0, 0.6607], ["O", "8i", 0.3274, 0, 0.0899]], "relaxed_in": "r²SCAN", "starting_structure": "a calculated one, made by putting other elements into a structure from the Materials Project or the Crystallography Open Database and relaxing it with the learned potential PET-OMat"}, "ground_state": {"method": "r²SCAN", "program": "dft", "energy_above_hull_meV_per_atom": 26}, "notes_on_the_results": {"notes": ["By their coarse meshes of k-points, the list's energies can be several meV off.", "The lowest orders that were compared lie within 1 meV per magnetic atom of each other, so in this method the crystal would order only below about 10 K, if at all, unless other pairs of spins couple more strongly.", "The magnetic order is undecided, since the lowest states are too close to rank with confidence. One of them has opposed spins and no net moment, and the values are for another.", "No state is clearly lower than this one, of those found from five collinear starts. The list's distances and energies, per Gd, are from rougher runs with fewer k-points, on the structure relaxed from parallel spins. With the full k-points, and relaxed only where that promised a gain, the best other state lies 0.1 meV per Gd lower. That is so slight that parallel spins are shown by convention."]}}